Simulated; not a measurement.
{"formula": "Ir5Zn", "space_group": "P4/mmm", "property": "optical response and colour of a metal", "method": {"name": "r²SCAN", "program": "dft", "known_error": "In our tests on 21 metals, its reflectance near 633 nm missed the measured one by 4 percentage points in the median, but by 19 to 28 in copper, TiN and AuAl₂, and in an earlier test by 38 in VN."}, "notes": ["The spectrum is that of independent particles, without local fields or spin–orbit coupling. The free electrons' damping isn't calculated, but taken as 0.1 eV. The transitions between bands are smeared by 0.1 eV, and their lifetimes, which would smooth peaks and dips, are left out.", "A reflectance is a flat surface's at normal incidence, and the colour is that of its mirror reflection in daylight. They and ε are means over polarisations. The film is free-standing and has that mean ε, and the sunlight is AM1.5G. The sphere is far smaller than the wavelength, and a value for a range is a mean over photon energy.", "The lowest plasmon is taken as the first energy at which ε₁ rises through zero with an ε₂ under 2, or under 5 if that zero is sharp."], "structure": {"cell": {"a": 2.725, "c": 11.394}, "sites": [["Ir", "1a", 0, 0, 0], ["Ir", "2g", 0, 0, 0.3329], ["Ir", "2h", 0.5, 0.5, 0.1693], ["Zn", "1d", 0.5, 0.5, 0.5]], "relaxed_in": "r²SCAN", "starting_structure": "a calculated one from the Alexandria database"}, "values": {"unscreened_plasma_energy_of_free_electrons_eV": 7.16, "least_unscreened_plasma_energy_over_polarisations_eV": 5.47, "polarisation_of_plasmon_and_onset": "across c", "lowest_plasmon_eV": null, "interband_onset_eV": null, "reflectance_percent": {"450 nm": 69, "550 nm": 71, "633 nm": 68, "650 nm": 69}, "permittivity_at_633_nm": {"ε1": -12, "ε2": 33}, "interband_ε2": {"0.5 eV": 153, "0.75 eV": 106, "1 eV": 63, "1.25 eV": 43, "1.5 eV": 36, "2 eV": 33, "3 eV": 18, "5 eV": 6.7}, "plasmonic_quality_−ε1/ε2_at_633_nm": 0.36, "colour_CIELAB": {"L*": 87, "a*": -2, "b*": 1, "C*": 2}, "sunlight_absorbed_by_an_opaque_piece_percent": 25, "daylight_through_a_10_nm_film_percent": 11, "width_of_hyperbolic_range_eV": 0.0, "absorption_of_a_small_sphere_in_water_um2_per_um3": {"400 to 700 nm": 9.0, "700 to 1350 nm": 2.4}, "mean_interband_ε2_from_800_to_2500_nm": 75}, "ground_state": {"method": "r²SCAN", "program": "dft", "energy_above_hull_meV_per_atom": 38, "magnetic_order": "none"}, "notes_on_the_results": {"notes": ["The free electrons' plasma energy is 7.16 eV (7.9 across c and 5.5 along c). The plasmon is given for light polarised across c, where the crystal conducts best. That polarisation's ε₁ first rises through zero at 7.56 eV, but with an ε₂ of 4.3 that is too damped to count as a plasmon. With such a loss a zero counts only if its width is under a fifth of its energy, and this one's width is 2.92 eV. That polarisation has no plasmon up to 24 eV.", "For light polarised across c, the ε₂ of the transitions between bands is already over 1 at 0.3 eV, the lowest energy that is looked at, so no onset is given.", "At 633 nm, depending on the polarisation, it reflects 69% across c and 66% along c, a contrast of 3 points.", "The absorption of a small sphere of it in water has no strong, clear peak between 0.5 and 5 eV, but rises to 68 μm² per μm³ by 5 eV. The sphere's plasmon needs ε₁ near −3.5 and a small ε₂.", "From 7.57 eV to 8 eV, the highest that is looked at, ε₁ is negative for one polarisation and positive for another. But to count as hyperbolic it has to be larger in size than ε₂ in both, and no such range is 0.05 eV wide. Within that stretch it comes nearest at 7.78 eV, where ε is 0.61 + 4.7i across c and −0.54 + 4.2i along c."]}, "run_times": {"this_property": ["r²SCAN single point with independent-particle optics (6 atoms, 676 k-points, 338-point k-mesh for the optics, 104 bands, k·p interpolation between the k-points): 94 s on 4 vCPUs (AMD EPYC)."]}}